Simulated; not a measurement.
{"formula": "Zr4MnCu", "space_group": "P4/mcc", "property": "magnetic ground state among collinear orders", "method": {"name": "r²SCAN", "program": "dft", "known_error": "On metals of V to Ni other than oxides and halides in our tests, it told rightly whether a magnet has a net moment or is an antiferromagnet in 82 of 96, made strong magnets' net moments 14% too large on average, and gave moments to 13 of 22 that have no magnetic order. Its competing phases and elements may have used any of our builds. Put on one zero, their energies agreed within 0.13 meV per atom in nine of ten, but about one magnetic run in fifty ended in another state."}, "notes": ["The moments are spins alone, and a site's is that within a sphere whose radius is about 0.4 of its atom's shortest bond.", "Plain r²SCAN's moments in the antiferromagnetic metals that we tested were about right where the measured ones are large, but 1 to 2 μB too high where those are about 2 μB or less. Plain r²SCAN also gives moments, small or large, to many metals that have no magnetic order."], "caution": "Some of these results are doubtful; see the notes after them.", "structure": {"cell": {"a": 6.725, "c": 5.167}, "sites": [["Zr", "8m", 0.1601, 0.3414, 0], ["Mn", "2a", 0, 0, 0.25], ["Cu", "2c", 0.5, 0.5, 0.25]], "relaxed_in": "r²SCAN", "starting_structure": "a calculated one from the Alexandria database"}, "values": {"magnetic_order": "antiferromagnetic", "kind_of_order_is_decided_in_this_method": true, "net_moment_μB_per_formula_unit": 0.0, "site_moments_μB": {"Mn": [3.07, -3.07]}, "list_of_orders": [{"order": "the ground state's order (spins opposed in all of the Mn–Mn pairs at 2.58 Å and all at 6.73 Å)", "energy_meV_per_magnetic_atom": -175}, {"order": "spins opposed in all of the Mn–Mn pairs at 2.58 Å and half at 6.73 Å", "energy_meV_per_magnetic_atom": -147}, {"order": "spins opposed in all of the Mn–Mn pairs at 2.58 Å and none at 6.73 Å", "energy_meV_per_magnetic_atom": -118}, {"order": "spins opposed in half of the Mn–Mn pairs at 2.58 Å and all at 6.73 Å", "energy_meV_per_magnetic_atom": -92}, {"order": "parallel spins", "energy_meV_per_magnetic_atom": 0}]}, "ground_state": {"method": "r²SCAN", "program": "dft", "energy_above_hull_meV_per_atom": 53}, "notes_on_the_results": {"notes": ["By their coarse meshes of k-points, the list's energies can be several meV off.", "Spins are opposed in all of the Mn–Mn pairs at 2.58 Å. The spins form alternating (112) layers, 2.3 Å apart.", "This is the lowest state found from 17 collinear starts. The list's distances and energies, per Mn, are from rougher runs with fewer k-points, on one structure close to the final one. With the two compared states relaxed and with the full k-points, this state lies 116 meV per Mn below parallel spins. The list leaves out further states, from −50 up."]}}